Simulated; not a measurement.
{"formula": "SrZnBe2F8", "space_group": "C2/m", "property": "Bader charges", "method": {"name": "r²SCAN, with Bader's analysis of the density", "program": "our DFT code", "known_error": "In our tests on over 100 crystals, our DFT code's and VASP's mean charges of an element differed by 0.01 e in the median, and by about 0.3 e at most, in perchlorates, where our DFT code's match a calculation with all the electrons."}, "notes": ["Sites are numbered by element in the order of the structure's list, and are given only where an element's atoms differ by 0.05 e or more.", "A Bader charge is not an oxidation state: in a salt it's usually smaller, and in an alloy it also counts how the atoms share the space.", "Our own script averages the atoms' charges, and gives any maximum of the density on a bond between two like atoms of a non-metal or metalloid to those atoms.", "The remaining notes are on the crystal's structure and ground state.", "The gap of a halide in r²SCAN is typically 25 to 35% too narrow, by our tests."], "structure": {"cell": {"a": 7.822, "b": 5.291, "c": 7.295, "beta": 94.27}, "sites": [["Sr", "2a", 0, 0, 0], ["Zn", "2c", 0, 0, 0.5], ["Be", "4i", 0.3748, 0, 0.721], ["F", "4i", 0.2461, 0, 0.5546], ["F", "4i", 0.3018, 0, 0.9133], ["F", "8j", 0.0131, 0.2561, 0.2857]], "relaxed_in": "r²SCAN", "starting_structure": "a calculated one from the Alexandria database"}, "values": {"mean_charges_e": {"Sr": 1.77, "Zn": 1.55, "Be": 1.78, "F": -0.86}, "charges_of_unlike_sites_e": {"F1": -0.84, "F2": -0.89, "F3": -0.86}, "mean_basin_volumes_Å3": {"Sr": 17.4, "Zn": 8.5, "Be": 1.3, "F": 15.0}}, "ground_state": {"method": "r²SCAN", "program": "our DFT code", "energy_above_hull_meV_per_atom": 38, "magnetic_order": "none"}, "run_times": {"this_property": ["Our DFT code, r²SCAN single point with Bader charges (12 atoms, 256 k-points): 21 s on 4 vCPUs (Intel Xeon)."]}}